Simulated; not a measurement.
{"formula": "Ag2Zn", "space_group": "I4/mmm", "property": "orbital make-up of the electronic states", "method": {"name": "r²SCAN, with Löwdin's projections of the states", "program": "our DFT code", "known_error": "In our tests on 61 crystals, our DFT code and VASP agreed within 0.05 eV on a centre and 1 point on a share nine times in ten, but another choice of orbitals often changes a share by 10 to 60% of itself, and typically moves a centre by 0.1 eV, or by 0.3 for an early metal's d and 0.7 for a metal's p."}, "notes": ["Our DFT code projects the states on free atoms' orbitals, made orthogonal by Löwdin's method, and our own script averages over energy, so counts and shares are approximate.", "A shell's centre is the mean energy of the middle 80% of its filled states, over all its element's atoms, and its marks are the means around their 10% and 90% points. Its count includes its share of the bonds, so a formally empty shell has one too.", "In our tests against measurement (in arXiv:1505.05245 and arXiv:2007.11150), r²SCAN put the d states of Zn and Cd 1.6 to 3.2 eV too high.", "Energies are from the Fermi level, and states are counted down to −12 eV, or −17 for Zn 3d. A shell may have gaps between its marks, so its centre is a mean and needn't be a level. Weight in a distant band can pull a mark far out, and the centre too.", "Densities of states are of both spins, and are converged to about 5%, except beside narrow peaks and in dips. Those at the Fermi level are averaged over about 0.1 eV, so beside a steep edge they take in its tail."], "caution": "Some of these results are doubtful; see the notes after them.", "structure": {"cell": {"a": 2.921, "c": 11.344}, "sites": [["Ag", "4e", 0, 0, 0.3412], ["Zn", "2a", 0, 0, 0]], "relaxed_in": "r²SCAN", "starting_structure": "a calculated one from the Alexandria database"}, "values": {"filled_shells": {"Ag 4d": {"electrons_per_atom": 9.9, "centre_eV": -5.1, "lower_mark_eV": -6.4, "upper_mark_eV": -3.9}, "Zn 3d": {"electrons_per_atom": 10.0, "centre_eV": -7.81, "lower_mark_eV": -8.1, "upper_mark_eV": -7.0}}, "states_at_the_fermi_level_per_eV_per_atom": 0.28, "mean_states_per_eV_per_atom_in_ranges_from_the_fermi_level": {"−1.5 to 0 eV": 0.27, "−0.3 to 0 eV": 0.27, "0 to 0.3 eV": 0.27, "0 to 1.5 eV": 0.24}, "shares_at_the_fermi_level_percent": {"Ag 4d": 10, "Zn 3d": 1, "the rest": 90}, "states_at_the_fermi_level_per_eV_per_atom_of_its_element": {"Ag 4d": 0.041, "Zn 3d": 0.005}}, "ground_state": {"method": "r²SCAN", "program": "our DFT code", "energy_above_hull_meV_per_atom": 13, "magnetic_order": "none"}, "notes_on_the_results": {"notes": ["Within 1.5 eV of the Fermi level the density of states, per eV and atom and averaged over about 0.1 eV, is highest (0.28) at +0.05 eV. Within 1.5 eV of the Fermi level it is lowest (0.21) at the upper end of that range.", "The rest of the states lies in shells that aren't named, such as most elements' outer s, or in no orbital, as between the atoms. At the Fermi level it is so large that the named shells are a poor description. Most metals' empty p shells aren't projected on, so their neighbours' counts and shares take in part of that weight.", "The remaining notes are on the crystal's structure and ground state.", "The crystal's relaxation began in space group Cmcm with 6 atoms in the primitive cell, and ended within 0.03 Å of the higher symmetry of space group I4/mmm.", "The crystal lies 13 meV per atom above another structure of this formula, one from Alexandria in space group P-62m."]}, "run_times": {"this_property": ["Our DFT code, r²SCAN single point with density of states (3 atoms, 13×13×13 k-mesh, 23×23×23 k-mesh for the density of states): 31 s on 4 vCPUs (Intel Xeon)."]}}